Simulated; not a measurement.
{"formula": "C9H18ClNO2", "space_group": "P2_1", "property": "Bader charges", "method": {"name": "r²SCAN+rVV10, with Bader's analysis of the density", "program": "our DFT code", "known_error": "In our tests on over 100 crystals, our DFT code's and VASP's mean charges of an element differed by 0.01 e in the median, and by about 0.3 e at most, in perchlorates, where our DFT code's match a calculation with all the electrons."}, "notes": ["Sites are numbered by element in the order of the structure's list, and are given only where an element's atoms differ by 0.05 e or more.", "A Bader charge is not an oxidation state: in a salt it's usually smaller, and in an alloy it also counts how the atoms share the space.", "Our own script averages the atoms' charges, and gives any maximum of the density on a bond between two like atoms of a non-metal or metalloid to those atoms.", "The remaining notes are on the crystal's structure and ground state.", "In a crystal of molecules, the gap in r²SCAN+rVV10 was typically 35 to 45% narrower than by G₀W₀ in our tests."], "values": {"mean_charges_e": {"C": 0.27, "H": 0.1, "O": -1.2, "N": -1.15, "Cl": -0.77}, "charges_of_unlike_sites_e": {"C1": -0.01, "C2": 0.03, "C3": 0.04, "C4": 0.01, "C5": 1.65, "C6": 0.32, "C7": 0.01, "C8": 0.41, "C9": 0.0, "H1": 0.01, "H2": 0.0, "H3": 0.05, "H4": 0.0, "H5": 0.01, "H6": 0.48, "H7": -0.01, "H8": 0.01, "H9": 0.49, "H10": 0.02, "H11": 0.04, "H12": 0.06, "H13": 0.01, "H14": 0.49, "H15": 0.03, "H16": 0.09, "H17": 0.07, "H18": 0.0, "O1": -1.25, "O2": -1.16}, "mean_basin_volumes_Å3": {"C": 7.8, "H": 5.9, "O": 16.0, "N": 12.6, "Cl": 33.9}}, "structure": {"cell": {"a": 5.361, "b": 8.876, "c": 11.067, "beta": 102.89}, "sites": [["C", "2a", 0.036, 0, 0.0618], ["C", "2a", 0.0438, 0.9453, 0.9324], ["C", "2a", 0.1103, 0.0725, 0.8527], ["C", "2a", 0.1228, 0.0292, 0.7165], ["C", "2a", 0.1263, 0.8611, 0.6987], ["C", "2a", 0.3561, 0.1153, 0.6912], ["C", "2a", 0.3682, 0.1491, 0.905], ["C", "2a", 0.3774, 0.6446, 0.7006], ["C", "2a", 0.4219, 0.2331, 0.7936], ["H", "2a", 0.0265, 0.4119, 0.8829], ["H", "2a", 0.0383, 0.659, 0.1556], ["H", "2a", 0.0517, 0.5686, 0.3465], ["H", "2a", 0.0937, 0.5958, 0.9421], ["H", "2a", 0.1401, 0.3955, 0.1135], ["H", "2a", 0.1405, 0.254, 0.5551], ["H", "2a", 0.1865, 0.8552, 0.9392], ["H", "2a", 0.2241, 0.0369, 0.1126], ["H", "2a", 0.2598, 0.1013, 0.498], ["H", "2a", 0.2887, 0.3276, 0.77], ["H", "2a", 0.296, 0.5803, 0.7664], ["H", "2a", 0.2696, 0.6192, 0.6071], ["H", "2a", 0.3633, 0.2228, 0.9835], ["H", "2a", 0.4536, 0.2485, 0.5536], ["H", "2a", 0.3846, 0.777, 0.1952], ["H", "2a", 0.4207, 0.1208, 0.2902], ["H", "2a", 0.5155, 0.0377, 0.6947], ["H", "2a", 0.5149, 0.063, 0.9368], ["O", "2a", 0.0665, 0.2858, 0.3309], ["O", "2a", 0.362, 0.8033, 0.7246], ["N", "2a", 0.299, 0.1841, 0.5657], ["Cl", "2a", 0.195, 0.8761, 0.4148]], "relaxed_in": "r²SCAN+rVV10", "starting_structure": "a measured one from the Crystallography Open Database"}, "ground_state": {"method": "r²SCAN+rVV10", "program": "our DFT code", "energy_above_hull_meV_per_atom": 107, "magnetic_order": "none"}, "notes_on_the_results": {"notes": ["The remaining notes are on the crystal's structure and ground state.", "Its volume ends 5% smaller than in the measured structure from which it began. The calculation leaves out thermal and zero-point expansion."]}, "run_times": {"this_property": ["Our DFT code, r²SCAN+rVV10 single point with Bader charges (62 atoms, 84 k-points): 34 s on 16 vCPUs (AMD EPYC)."]}}